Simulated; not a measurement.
{"title": "Co-reactant's ligand exchange, on β-Si₃N₄(0001) with 6.0 NH₂ and 6.0 NH per nm²: first HfCl₄ binds at N–H and loses Cl as HCl; and in this step N₂H₄ replaces the grafted group's Cl with NHNH₂, releasing HCl", "sort": "co-reactant's ligand exchange", "process": "Steps of this sort occur in a co-reactant's half-cycle of atomic layer deposition. These molecules and this surface are one of many combinations that were calculated for comparison, and need not be a working process.", "equation": "N–HfCl₃* + N₂H₄ → N–HfCl₂(NHNH₂)* + HCl", "notation": "A star marks what is bound to the surface. The atoms before a grafted atom count the surface's hydrogens that its ligands have taken, and it may be bonded to more.", "surface": "β-Si₃N₄(0001) with 6.0 NH₂ and 6.0 NH per nm², carrying the product of N–H* + HfCl₄ → N–HfCl₃* + HCl. Its Hf atom is bonded to one N and three NH₂ of the face's own", "molecules": ["HfCl₄, hafnium tetrachloride", "N₂H₄, hydrazine", "HCl, hydrogen chloride"], "series": [{"series": "on several surfaces: first HfCl₄ binds at X–H and loses Cl as HCl; and in this step N₂H₄ replaces the grafted group's Cl with NHNH₂, releasing HCl", "what_changes": "the surface", "here": "β-Si₃N₄(0001) with 6.0 NH₂ and 6.0 NH per nm²"}, {"series": "on β-Si₃N₄(0001) with 6.0 NH₂ and 6.0 NH per nm²: first MCl₄ binds at N–H and loses Cl as HCl; and in this step N₂H₄ replaces the grafted group's Cl with NHNH₂, releasing HCl", "what_changes": "the central atom M", "here": "Hf"}, {"series": "on β-Si₃N₄(0001) with 6.0 NH₂ and 6.0 NH per nm²: first HfL₄ binds at N–H and loses L as HL; and in this step N₂H₄ replaces the grafted group's L with NHNH₂, releasing HL", "what_changes": "the ligand L", "here": "Cl"}, {"series": "on β-Si₃N₄(0001) with 6.0 NH₂ and 6.0 NH per nm²: first HfCl₄ binds at N–H and loses Cl as HCl; and in this step HY replaces the grafted group's Cl with Y, releasing HCl", "what_changes": "the molecule HY", "here": "N₂H₄"}], "method": {"slab": "The slab was cut from the bulk crystal, with five atomic planes. Its lowest layers are held at the bulk's places, and their cut bonds are capped with H. Its top was annealed with the learned potential PET-MAD-S 1.6, and r²SCAN+rVV10 then chose among several forms. The cell has r²SCAN+rVV10's own lattice constants. The crystal's own narrow channels run straight through the slab, to its held back. For this record DFT relaxed all but the 60 held atoms of the slab's 162 (HfSi₄₅N₆₉H₄₄Cl₃), in a periodic cell of 13.16 by 13.16 Å at 120° (1.50 nm²) that is 25 Å high.", "dft": "Plane-wave PAW DFT in our DFT code, with a cutoff of 510 eV (around which the plane waves fade out), the Γ point alone, Gaussian smearing of 0.01 eV and a dipole correction. Each gas is one molecule in a box, at the same cutoff. Structures were converged on r²SCAN+rVV10's own forces, to 0.03 eV/Å unless a doubt says otherwise, by our optimiser, in which a learned potential only chooses the next point. Each energy is then a single point with a search for lower electronic states, magnetic ones included. The values in HSE06-D3(BJ), rev-vdW-DF2, RPBE and ωB97M-V are such single points on r²SCAN+rVV10's structures, and not those methods' own minima or saddles. RPBE has no dispersion term, so can put a state that dispersion binds, as it does a large adsorbed molecule, far too high.", "search": "Paths were searched with the potential PET-MAD (PET-MAD-S 1.6, learned from r²SCAN without spin), with D3(BJ) added. From 9 choices of reacting atoms it relaxed 260 poses with the bonds half made, tried to climb from 34 of them to saddles, and drove the bonds from 20 other starts, and found 38 paths, repeats included. The choices were of these sorts: at the grafted Hf, with the molecule's hydrogen going straight to the Cl; at the grafted Hf, with the proton brought to an NH bonded to two Si. A second learned potential made 159 further searches for saddles and relaxed 200 poses of the adsorbed gas. 5 of the lowest paths were then tried in DFT. The record gives one that runs downhill from the gas if there is one, and otherwise the lowest, preferring those without side reactions. Each saddle has a negative curvature in DFT, and was followed down on both sides. A lower path, or another reaction altogether, may exist. Any barrier between the gas and the path's start wasn't searched for in DFT.", "zero_point_terms": "They are harmonic, from the vibrations of 12 atoms at and around the reacting bonds, with all the others held. Each is for r²SCAN+rVV10's own states, and needn't suit a method whose value is between others.", "warnings": "The optimiser's points go through the program's interface for dynamics, which can warn of a trajectory's energy whenever the search jumps to an unrelated structure. A real change of electronic state at a given structure shows against its single point, and is then listed as a doubt."}, "known_errors": ["This sort of step missed our check against measurements. Against 4 measured apparent activation energies, of silanes with silica's OH and of water with Al–CH₃, with zero-point terms added, r²SCAN+rVV10 was off by 0.27 eV on average (31% of their mean size), and too low in 2. On the same structures the error was 0.26 eV (30%) in HSE06-D3(BJ), 0.28 eV (33%) in rev-vdW-DF2, 0.48 eV (56%) in RPBE. Of 5 differences over 0.3 eV between those cases, r²SCAN+rVV10 had the right sign in 3, and was off by 0.45 eV (55%) on average. One reference was measured in supercritical CO₂, and one is our slope through two measured rates. No barrier of a metal precursor, or on a nitride, was checked. As a rough test of energies, one molecule's ligand exchanges in r²SCAN+rVV10 released this share of a whole cycle's measured heat, which includes the film's condensation: 72% for Al₂O₃.", "In 97 random steps of this kind, searched with one potential, a second search with twice the tries found a path more than 0.1 eV lower, or one with no barrier, in 16, where barriers averaged 0.9 eV. Three slower ones hadn't ended, and neither search can find a mechanism that wasn't among its routes.", "On our structures, mostly of non-metals, VASP's single points repeated 133 of r²SCAN+rVV10's barriers to 0.008 eV on average (1% of their mean size), and 159 reaction energies to 0.012 eV (1%). A finer k-mesh moved such values by under 0.01 eV on average (under 1%), and by 0.17 eV at most.", "Energies are electronic ones, extrapolated to no smearing, with no zero-point, thermal or entropy terms and no spin–orbit coupling. They hold for this slab and coverage, and the slab's size wasn't varied for this case."], "doubts": ["Some of these results are doubtful; see the notes after them."], "reacting_bonds": {"site_and_mechanism": "at the grafted Hf, with the proton brought to an NH bonded to two Si (as the search began, since a pair that it drew together doesn't meet on the path)", "bonds_to_form": ["Hf159–N163"], "bonds_to_break": ["N163–H165", "Hf159–Cl162"], "pairs_that_the_search_drew_together": ["H165–Cl162", "H165–N103"]}, "outcome": "Two saddles were found on the path. The path's largest rise is from intermediate 2 to the products apart.", "values": [{"quantity": "barrier", "definition": "The energy of saddle 2 less that of intermediate 2. It's the path's largest rise from a minimum to a later saddle. In HSE06-D3(BJ), rev-vdW-DF2, RPBE and ωB97M-V, another of the path's saddles or minima gives a larger value, which is the one given.", "eV": {"r²SCAN+rVV10": 1.21, "HSE06-D3(BJ)": 1.2, "rev-vdW-DF2": 1.12, "RPBE": 1.47, "ωB97M-V": 1.5}, "agreement": "The slab's 4 methods with dispersion span 0.38 eV, or 31% of r²SCAN+rVV10's value.", "zero_point_term_to_add_eV": {"r²SCAN+rVV10": -0.13}}, {"quantity": "saddle's energy from the gas", "definition": "The energy of saddle 2 less that of the reactants apart. It's negative where the saddle lies below the gas's level. In rev-vdW-DF2, another of the path's saddles or minima gives a larger value, which is the one given.", "eV": {"r²SCAN+rVV10": 0.45, "HSE06-D3(BJ)": 0.5, "rev-vdW-DF2": 0.46, "RPBE": 1.36, "ωB97M-V": 0.8}, "agreement": "The slab's 4 methods with dispersion agree on the sign, and span 0.35 eV, or 78% of r²SCAN+rVV10's value. RPBE, without dispersion, has the same sign as r²SCAN+rVV10.", "zero_point_term_to_add_eV": {"r²SCAN+rVV10": -0.06}}, {"quantity": "reverse barrier, out of an earlier well", "definition": "The energy of saddle 1 less that of intermediate 2. It's the largest such rise on the way back from the path's end. Intermediate 2 comes before the step's own change is complete, and from the path's end back to it the largest rise is only 0.26 eV in r²SCAN+rVV10.", "eV": {"r²SCAN+rVV10": 1.14, "HSE06-D3(BJ)": 1.1, "rev-vdW-DF2": 1.1, "RPBE": 1.12, "ωB97M-V": 1.17}, "agreement": "The slab's 4 methods with dispersion span 0.07 eV, or 6% of r²SCAN+rVV10's value.", "zero_point_term_to_add_eV": {"r²SCAN+rVV10": 0.04}}, {"quantity": "largest rise", "definition": "Each method's own largest rise from one state to a later one, between the reactants and the products, among the states that it calculated. In r²SCAN+rVV10 it's from intermediate 2 to the products apart.", "eV": {"r²SCAN+rVV10": 1.68, "HSE06-D3(BJ)": 1.7, "rev-vdW-DF2": 1.55, "RPBE": 1.47, "ωB97M-V": 1.69}, "agreement": "The slab's 4 methods with dispersion span 0.15 eV, or 9% of r²SCAN+rVV10's value.", "zero_point_term_to_add_eV": {"r²SCAN+rVV10": -0.18}}, {"quantity": "adsorption energy", "definition": "The energy of the adsorbed complex less that of the reactants apart. It's negative where the gas binds, before it reacts. Only places near the reacting sites were searched.", "eV": {"HSE06-D3(BJ)": -0.7, "rev-vdW-DF2": -0.66, "RPBE": -0.11, "ωB97M-V": -0.7}, "zero_point_term_to_add_eV": {"r²SCAN+rVV10": 0.06}}, {"quantity": "reaction energy", "definition": "The energy of the products apart less that of the reactants apart. It's negative where the step releases energy. The surface after was relaxed from this path's end, and may not be in its lowest form.", "eV": {"r²SCAN+rVV10": 0.91, "HSE06-D3(BJ)": 1.0, "rev-vdW-DF2": 0.9, "RPBE": 1.17, "ωB97M-V": 0.98}, "agreement": "The slab's 4 methods with dispersion agree on the sign, and span 0.10 eV, or 11% of r²SCAN+rVV10's value. RPBE, without dispersion, has the same sign as r²SCAN+rVV10.", "zero_point_term_to_add_eV": {"r²SCAN+rVV10": -0.11}}, {"quantity": "reaction energy to the lowest product found", "definition": "The same equation's energy, to the lowest product of a separate search over sites and conformers, which a learned potential proposed and DFT relaxed. No path to that product was calculated. This case's series take this value. Its route or site, before it relaxed: at the grafted Hf, with the molecule's hydrogen going straight to the Cl. In it N163 is bonded to H166, N164 and Hf159.", "eV": {"r²SCAN+rVV10": 0.84, "HSE06-D3(BJ)": 0.96, "rev-vdW-DF2": 0.84, "RPBE": 1.11, "ωB97M-V": 0.86}, "agreement": "The slab's 4 methods with dispersion agree on the sign, and span 0.12 eV, or 14% of r²SCAN+rVV10's value. RPBE, without dispersion, has the same sign as r²SCAN+rVV10."}, {"quantity": "reaction energy before anything leaves", "definition": "The energy of the path's end less that of the reactants apart. At the path's end the acid is a salt, with its proton on N103, 3.8 Å from the halide.", "eV": {"r²SCAN+rVV10": 0.19, "HSE06-D3(BJ)": 0.25, "rev-vdW-DF2": 0.22, "RPBE": 0.97, "ωB97M-V": 0.42}, "agreement": "The slab's 4 methods with dispersion agree on the sign, and span 0.23 eV, or 121% of r²SCAN+rVV10's value. RPBE, without dispersion, has the same sign as r²SCAN+rVV10.", "zero_point_term_to_add_eV": {"r²SCAN+rVV10": 0.05}}, {"quantity": "desorption energy of what leaves", "definition": "The energy of the products apart less that of the path's end. It includes the surface's relaxation afterwards, and no barrier to it was searched for. At the path's end the acid is a salt, with its proton on N103, 3.8 Å from the halide.", "eV": {"HSE06-D3(BJ)": 0.75, "rev-vdW-DF2": 0.67, "RPBE": 0.2, "ωB97M-V": 0.56}, "zero_point_term_to_add_eV": {"r²SCAN+rVV10": -0.16}}], "rate_constants": {"about": "log₁₀ of rates in s⁻¹ over one saddle at one site, by harmonic transition-state theory. Each takes its method's energies, and r²SCAN+rVV10's quantum vibrations of the atoms that the zero-point terms cover, with those under 50 cm⁻¹ raised to that. The spread is that of the methods with dispersion. It isn't the whole error, since tunnelling, other paths, anharmonic motion and the other atoms' entropy are left out. None is given where a barrier is too low for the theory, or from a molecule that the method binds by under 3kT. They haven't been checked against measurements, and aren't rates of growth or etching.", "tables": [{"of": "From the gas over saddle 2. It's for a free site and an ideal gas at 1 Torr, and holds while adsorbed molecules mostly desorb again. None is given where they would mostly fill the site. The products lie above this saddle, so the whole step can be far slower.", "rates": [{"celsius": 100, "log10_per_second": {"r²SCAN+rVV10": -4.7, "HSE06-D3(BJ)": -5.4, "rev-vdW-DF2": -4.7, "RPBE": -17.0, "ωB97M-V": -9.4}, "spread_in_decades": 4.7}, {"celsius": 200, "log10_per_second": {"r²SCAN+rVV10": -3.6, "HSE06-D3(BJ)": -4.2, "rev-vdW-DF2": -3.6, "RPBE": -13.3, "ωB97M-V": -7.4}, "spread_in_decades": 3.8}, {"celsius": 300, "log10_per_second": {"r²SCAN+rVV10": -2.9, "HSE06-D3(BJ)": -3.4, "rev-vdW-DF2": -2.9, "RPBE": -10.9, "ωB97M-V": -6.0}, "spread_in_decades": 3.1}, {"celsius": 400, "log10_per_second": {"r²SCAN+rVV10": -2.4, "HSE06-D3(BJ)": -2.8, "rev-vdW-DF2": -2.4, "RPBE": -9.2, "ωB97M-V": -5.0}, "spread_in_decades": 2.6}]}, {"of": "From intermediate 2 over saddle 2. In rev-vdW-DF2, RPBE and ωB97M-V another saddle or minimum gives a larger rise, so there the step is probably slower. The products lie above this saddle, so the whole step can be far slower.", "rates": [{"celsius": 100, "log10_per_second": {"r²SCAN+rVV10": -2.1, "HSE06-D3(BJ)": -1.7, "rev-vdW-DF2": -0.4, "RPBE": null, "ωB97M-V": -5.0}, "spread_in_decades": 4.6}, {"celsius": 200, "log10_per_second": {"r²SCAN+rVV10": 1.0, "HSE06-D3(BJ)": 1.3, "rev-vdW-DF2": 2.4, "RPBE": null, "ωB97M-V": -1.3}, "spread_in_decades": 3.7}, {"celsius": 300, "log10_per_second": {"r²SCAN+rVV10": 3.0, "HSE06-D3(BJ)": 3.3, "rev-vdW-DF2": 4.1, "RPBE": null, "ωB97M-V": 1.1}, "spread_in_decades": 3.0}, {"celsius": 400, "log10_per_second": {"r²SCAN+rVV10": 4.5, "HSE06-D3(BJ)": 4.7, "rev-vdW-DF2": 5.4, "RPBE": null, "ωB97M-V": 2.8}, "spread_in_decades": 2.6}]}, {"of": "Backwards from intermediate 2 over saddle 1.", "rates": [{"celsius": 100, "log10_per_second": {"r²SCAN+rVV10": -3.7, "HSE06-D3(BJ)": -3.0, "rev-vdW-DF2": -3.2, "RPBE": -3.4, "ωB97M-V": -4.0}, "spread_in_decades": 1.0}, {"celsius": 200, "log10_per_second": {"r²SCAN+rVV10": -0.3, "HSE06-D3(BJ)": 0.2, "rev-vdW-DF2": 0.1, "RPBE": -0.1, "ωB97M-V": -0.6}, "spread_in_decades": 0.8}, {"celsius": 300, "log10_per_second": {"r²SCAN+rVV10": 1.9, "HSE06-D3(BJ)": 2.3, "rev-vdW-DF2": 2.2, "RPBE": 2.1, "ωB97M-V": 1.6}, "spread_in_decades": 0.7}, {"celsius": 400, "log10_per_second": {"r²SCAN+rVV10": 3.4, "HSE06-D3(BJ)": 3.8, "rev-vdW-DF2": 3.7, "RPBE": 3.6, "ωB97M-V": 3.2}, "spread_in_decades": 0.6}]}]}, "notes": ["Where two minima follow each other on the path, the saddle between them wasn't located. They can differ in conformation or in bonding."], "states": {"about": "All of these are r²SCAN+rVV10's, unless a key names another method. An atom's number is its place in the cell, and a bonded neighbour is any atom within about 1.3 times the sum of the covalent radii, which at a saddle can be a mere contact. Energies count from the surface before the step, with any arriving gas far away. An imaginary wavenumber is from DFT's curvature along a direction that the optimiser's model gave, so its size is a lower limit. Stiff vibrations are the harmonic ones above 1300 cm⁻¹, of the atoms around the reacting bonds alone. A slab's gap and edges are those of the whole thin slab at its k-points, surface states and underside included, so they aren't the material's own. Where a molecule has no bound empty level, its LUMO is a state of its box. The dipole is the whole cell's, and is positive where its positive end is on top.", "in_order": [{"state": "the surface before the step", "is": "a minimum", "lengths_Å": {"Hf159–Cl162": 2.5}, "stiff_vibrations_per_cm": [3519], "bonded_neighbours_Å": {"N103": "H127 1.01, Si93 1.71, Si67 1.71", "Hf159": "N97 2.10, N143 2.41, N133 2.42, N151 2.51, Cl160 2.44, Cl162 2.50, Cl161 2.52, Si86 2.88", "Cl162": "Hf159 2.50"}, "bader_charges_e": {"N103": -2.01, "Hf159": 2.52, "Cl162": -0.71}, "gap_eV": {"r²SCAN+rVV10": 3.57, "HSE06-D3(BJ)": 4.56}, "band_edges_from_the_vacuum_eV": {"r²SCAN+rVV10": {"highest_filled": -5.91, "lowest_empty": -2.34}, "HSE06-D3(BJ)": {"highest_filled": -6.52, "lowest_empty": -1.96}}, "dipole_e_Å": -0.63}, {"state": "the arriving gas", "is": "a molecule of N₂H₄", "lengths_Å": {"N163–H165": 1.02}, "stiff_vibrations_per_cm": [1305, 1338, 1673, 1686, 3441, 3453, 3547, 3556], "bonded_neighbours_Å": {"N163": "H166 1.01, H165 1.02, N164 1.43", "H165": "N163 1.02"}, "bader_charges_e": {"N163": -0.69, "H165": 0.33}, "homo_lumo_gap_eV": {"r²SCAN+rVV10": 5.77, "HSE06-D3(BJ)": 6.32}}, {"state": "the adsorbed complex", "is": "a minimum off the path, the lowest that was found with the gas whole, which may lie at another site", "lengths_Å": {"N163–H165": 1.02, "N163–H136": 2.02, "H167–Cl162": 2.53}, "bonded_neighbours_Å": {"H136": "N133 1.02", "Cl162": "Hf159 2.55", "N163": "H166 1.01, H165 1.02, N164 1.44", "H165": "N163 1.02", "H167": "N164 1.02"}, "bader_charges_e": {"H136": 0.45, "N163": -0.73, "H165": 0.36, "H167": 0.4, "sum over the atoms from the gas": 0.03}, "gap_eV": {"r²SCAN+rVV10": 3.51, "HSE06-D3(BJ)": 4.5}, "dipole_e_Å": -0.35}, {"state": "the path's start", "is": "a minimum", "energy_eV": 0.13, "lengths_Å": {"Hf159–N163": 3.11, "N163–H165": 1.02, "Hf159–Cl162": 2.58, "H165–Cl162": 4.18, "H165–N103": 3.03}, "other_bonds_since_the_reactants": "Hf159–N164 formed, and N151–Hf159 parted"}, {"state": "saddle 1", "is": "a saddle", "energy_eV": 0.38, "lengths_Å": {"Hf159–N163": 3.05, "N163–H165": 1.02, "Hf159–Cl162": 3.31, "H165–Cl162": 4.09, "H165–N103": 3.07}, "angles_deg": {"H165–N163–Hf159": 159, "Cl162–Hf159–N163": 69}, "imaginary_wavenumber_per_cm": 63, "stiff_vibrations_per_cm": [1349, 1591, 1684, 3010, 3284, 3390, 3480, 3492], "bonded_neighbours_Å": {"N103": "H127 1.02, Si93 1.70, Si67 1.71", "Hf159": "N97 2.20, N143 2.23, N164 2.27, N133 2.28, Cl161 2.38, Cl160 2.49", "Cl162": "none", "N163": "H166 1.02, H165 1.02, N164 1.42", "H165": "N163 1.02"}, "bader_charges_e": {"N103": -2.04, "Hf159": 2.52, "Cl162": -0.78, "N163": -0.8, "H165": 0.44}, "gap_eV": {"r²SCAN+rVV10": 3.63, "HSE06-D3(BJ)": 4.61}, "dipole_e_Å": -0.94, "other_bonds_since_the_reactants": "Hf159–N164 formed, and N151–Hf159 parted"}, {"state": "intermediate 1", "is": "a minimum", "energy_eV": -0.58, "lengths_Å": {"Hf159–N163": 2.3, "N163–H165": 1.02, "Hf159–Cl162": 4.43, "H165–Cl162": 3.78, "H165–N103": 3.16}, "other_bonds_since_the_reactants": "Hf159–N164 formed, and N151–Hf159 parted"}, {"state": "intermediate 2", "is": "a minimum", "energy_eV": -0.76, "lengths_Å": {"Hf159–N163": 2.23, "N163–H165": 1.02, "Hf159–Cl162": 4.48, "H165–Cl162": 2.58, "H165–N103": 3.16}, "stiff_vibrations_per_cm": [1396, 1582, 1618, 2998, 3198, 3360, 3525, 3542], "bonded_neighbours_Å": {"N103": "H127 1.01, Si67 1.71, Si93 1.71", "Hf159": "N97 2.13, N163 2.23, N164 2.27, N143 2.28, N133 2.30, Cl161 2.44, Cl160 2.52, Si86 2.89", "Cl162": "none", "N163": "H165 1.02, H166 1.03, N164 1.44, Hf159 2.23", "H165": "N163 1.02"}, "bader_charges_e": {"N103": -2.02, "Hf159": 2.52, "Cl162": -0.78, "N163": -0.88, "H165": 0.44}, "gap_eV": {"r²SCAN+rVV10": 3.47, "HSE06-D3(BJ)": 4.47}, "dipole_e_Å": -0.39, "other_bonds_since_the_reactants": "Hf159–N164 formed, and N151–Hf159 parted"}, {"state": "saddle 2", "is": "a saddle", "energy_eV": 0.45, "lengths_Å": {"Hf159–N163": 2.18, "N163–H165": 1.46, "Hf159–Cl162": 4.44, "H165–Cl162": 3.81, "H165–N103": 1.24}, "angles_deg": {"H165–N163–Hf159": 124, "Cl162–Hf159–N163": 62}, "imaginary_wavenumber_per_cm": 944, "stiff_vibrations_per_cm": [1385, 1520, 1640, 1655, 2904, 3129, 3464, 3537], "bonded_neighbours_Å": {"N103": "H127 1.05, H165 1.24, Si67 1.79, Si93 1.80", "Hf159": "N97 2.15, N163 2.18, N143 2.22, N164 2.24, N133 2.42, Cl160 2.48, Cl161 2.48", "Cl162": "none", "N163": "H166 1.02, N164 1.46, Hf159 2.18", "H165": "N103 1.24"}, "bader_charges_e": {"N103": -1.93, "Hf159": 2.49, "Cl162": -0.77, "N163": -0.86, "H165": 0.51}, "gap_eV": {"r²SCAN+rVV10": 3.88, "HSE06-D3(BJ)": 4.9}, "dipole_e_Å": -0.95, "other_bonds_since_the_reactants": "Hf159–N164 formed, and N151–Hf159 parted"}, {"state": "the path's end", "is": "a minimum", "energy_eV": 0.19, "lengths_Å": {"Hf159–N163": 2.12, "N163–H165": 2.5, "Hf159–Cl162": 4.5, "H165–Cl162": 3.82, "H165–N103": 1.03}, "bonded_neighbours_Å": {"N103": "H165 1.03, H127 1.08, Si67 1.81, Si93 1.83", "Hf159": "N163 2.12, N97 2.18, N164 2.21, N143 2.26, N133 2.42, Cl161 2.50, Cl160 2.51", "Cl162": "none", "N163": "H166 1.02, N164 1.46, Hf159 2.12", "H165": "N103 1.03"}, "bader_charges_e": {"N103": -1.8, "Hf159": 2.49, "Cl162": -0.78, "N163": -0.88, "H165": 0.43}, "gap_eV": {"r²SCAN+rVV10": 4.1, "HSE06-D3(BJ)": 4.82}, "dipole_e_Å": -1.04, "other_bonds_since_the_reactants": "Hf159–N164 formed, and N151–Hf159 parted"}, {"state": "the surface after the step", "is": "a minimum", "lengths_Å": {"Hf159–N163": 2.13}, "stiff_vibrations_per_cm": [1360, 1614, 3147, 3441, 3521, 3542], "bonded_neighbours_Å": {"N103": "H127 1.03, Si93 1.71, Si67 1.72", "Hf159": "N163 2.13, N97 2.14, N143 2.25, N164 2.28, N133 2.38, Cl161 2.48, Cl160 2.54", "N163": "H166 1.01, N164 1.45, Hf159 2.13"}, "bader_charges_e": {"N103": -2.08, "Hf159": 2.5, "N163": -0.85}, "gap_eV": {"r²SCAN+rVV10": 3.92, "HSE06-D3(BJ)": 4.5}, "band_edges_from_the_vacuum_eV": {"r²SCAN+rVV10": {"highest_filled": -5.11, "lowest_empty": -1.18}, "HSE06-D3(BJ)": {"highest_filled": -5.71, "lowest_empty": -1.21}}, "dipole_e_Å": 0.04, "other_bonds_since_the_reactants": "Hf159–N164 formed, and N151–Hf159 parted"}, {"state": "the leaving gas", "is": "a molecule of HCl", "lengths_Å": {"H165–Cl162": 1.28}, "stiff_vibrations_per_cm": [2971], "bonded_neighbours_Å": {"Cl162": "H165 1.28", "H165": "Cl162 1.28"}, "bader_charges_e": {"Cl162": -0.29, "H165": 0.29}, "homo_lumo_gap_eV": {"r²SCAN+rVV10": 7.77, "HSE06-D3(BJ)": 8.29}}]}, "structures": {"about": "Positions in Å of the reacting groups and the atoms that hold them, with the vacuum along +z. The slab is periodic in its plane, so two bonded atoms may be printed a cell apart. The minima and saddles are r²SCAN+rVV10's.", "the path's start": "Si67 -3.91 11.19 11.56; Si93 -5.46 8.94 13.01; N103 -4.48 10.33 12.93; H127 -3.96 10.51 13.78; Hf159 -0.18 9.25 15.36; Cl162 -1.71 8.93 17.42; N163 -2.52 11.22 14.82; N164 -1.36 11.16 15.65; H165 -3.11 12.04 15.01; H166 -2.17 11.32 13.87; H167 -1.64 11.14 16.63; H168 -0.75 11.97 15.42", "saddle 1": "Si67 -3.90 11.20 11.56; Si93 -5.45 8.95 13.02; N103 -4.48 10.35 12.93; H127 -3.95 10.58 13.77; Hf159 -0.23 9.30 15.23; Cl162 -2.67 8.77 17.41; N163 -2.49 11.32 14.85; N164 -1.55 11.03 15.87; H165 -3.13 12.09 15.06; H166 -1.97 11.54 14.01; H167 -2.06 10.58 16.67; H168 -1.03 11.85 16.17", "saddle 2": "Si67 -3.87 11.21 11.55; Si93 -5.45 8.95 13.03; N103 -4.34 10.37 13.06; H127 -4.87 11.11 13.59; Hf159 -0.56 9.59 15.12; Cl162 -4.45 8.17 16.71; N163 -2.31 10.82 14.75; N164 -2.35 10.46 16.16; H165 -3.40 10.46 13.85; H166 -2.05 11.80 14.66; H167 -3.19 9.91 16.41; H168 -2.21 11.24 16.79", "the path's end": "Si67 -3.87 11.22 11.50; Si93 -5.49 8.89 13.02; N103 -4.39 10.35 13.01; H127 -4.83 11.13 13.60; Hf159 -0.48 9.65 15.19; Cl162 -4.46 8.18 16.68; N163 -2.02 11.09 15.36; N164 -2.06 10.31 16.59; H165 -3.55 10.21 13.59; H166 -1.68 12.02 15.59; H167 -2.96 9.84 16.75; H168 -1.74 10.81 17.41"}, "notes_on_the_results": {"doubts": ["The path's start lies 0.85 eV above the adsorbed complex. No path up to it was converged, so a higher saddle may lie there. Or a much easier way may start from that complex."]}, "run_times": ["search for the lowest product with the learned potential PET-MAD and D3(BJ), 2 runs (164 to 168 atoms): 519 to 861 s each on 16 vCPUs (AMD EPYC).", "first guesses at the step's saddles with the learned potential PET-MAD and D3(BJ), 2 runs (164 to 168 atoms): 752 to 988 s each on 16 vCPUs (AMD EPYC).", "relaxations with a learned potential, and not DFT, 3 runs (162 to 168 atoms): 35 to 51 s each on one shared H100.", "checks of the proposed structures with the learned potential PET-MAD and D3(BJ), 3 runs (164 to 168 atoms): 44 to 376 s each on 8 vCPUs (AMD EPYC).", "r²SCAN+rVV10 relaxation in our DFT code, with the learned potential PET-MAD choosing the steps, 14 runs (159 to 168 atoms): 32 to 238 s each on 16 vCPUs (AMD EPYC).", "r²SCAN+rVV10 single point in our DFT code, with a search for lower electronic states, 20 runs (159 to 168 atoms): 38 to 209 s each on 16 vCPUs (AMD EPYC).", "r²SCAN+rVV10 relaxation of a molecule in our DFT code, with the learned potential PET-MAD choosing the steps, 3 runs (2 to 6 atoms): 12 to 23 s each on 8 vCPUs (AMD EPYC).", "r²SCAN+rVV10 single point of a molecule in our DFT code, with a search for lower electronic states, 3 runs (2 to 6 atoms): 12 to 28 s each on 8 vCPUs (AMD EPYC).", "search for the step's paths with the learned potential PET-MAD and D3(BJ) (168 atoms): 16,601 s on 16 vCPUs (AMD EPYC).", "searches for saddles and their ends with a learned potential, and not DFT, 3 runs (168 atoms): 26 to 381 s each on one shared H100.", "turning groups about their bonds, with no energies: 3 s on 4 vCPUs (AMD EPYC).", "r²SCAN+rVV10 search for saddles and their ends in our DFT code, with the learned potential PET-MAD choosing the steps (168 atoms): 1,621 s on 16 vCPUs (AMD EPYC).", "rev-vdW-DF2 single point in our DFT code, with a search for lower electronic states, 2 runs (162 to 166 atoms): 56 to 105 s each on 16 vCPUs (AMD EPYC, Intel Xeon).", "RPBE single point in our DFT code, with a search for lower electronic states, 2 runs (162 to 166 atoms): 23 to 43 s each on 16 vCPUs (AMD EPYC).", "HSE06-D3(BJ) single point in our DFT code, with a search for lower electronic states (166 atoms): 12 s on one H200.", "ωB97M-V single point in our DFT code, with a search for lower electronic states, 2 runs (162 to 166 atoms): 22 to 45 s each on one H200.", "rev-vdW-DF2 single point of a molecule in our DFT code, with a search for lower electronic states, 2 runs (2 to 6 atoms): 9 to 19 s each on 8 vCPUs (AMD EPYC, Intel Xeon).", "RPBE single point of a molecule in our DFT code, with a search for lower electronic states, 2 runs (2 to 6 atoms): 5 to 10 s each on 8 vCPUs (AMD EPYC, Intel Xeon).", "HSE06-D3(BJ) single point of a molecule in our DFT code, with a search for lower electronic states, 2 runs (2 to 6 atoms): 11 to 17 s each on 8 vCPUs (AMD EPYC, Intel Xeon).", "ωB97M-V single point of a molecule in our DFT code, with a search for lower electronic states, 2 runs (2 to 6 atoms): 32 to 55 s each on 8 vCPUs (AMD EPYC, Intel Xeon).", "HSE06-D3(BJ) single point in our DFT code, with a search for lower electronic states (162 atoms): 15 s on one H100.", "rev-vdW-DF2 single points on 6 structures in our DFT code, with a search for lower electronic states (168 atoms): 326 s on 16 vCPUs (AMD EPYC).", "RPBE single points on 6 structures in our DFT code, with a search for lower electronic states (168 atoms): 271 s on 16 vCPUs (AMD EPYC).", "HSE06-D3(BJ) single points on 6 structures in our DFT code, with a search for lower electronic states (168 atoms): 84 s on one H200.", "ωB97M-V single points on 6 structures in our DFT code, with a search for lower electronic states (168 atoms): 168 s on one H200.", "r²SCAN+rVV10 force constants by finite differences in our DFT code, 7 runs (162 to 168 atoms): 401 to 1,275 s each on 16 vCPUs (AMD EPYC, Intel Xeon).", "r²SCAN+rVV10 force constants by finite differences in our DFT code, 2 runs (2 to 6 atoms): 37 to 61 s each on 8 vCPUs (AMD EPYC, Intel Xeon)."]}